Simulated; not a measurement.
{"material": "amorphous Ti₀.₈Zr₀.₂O₂ on SiGe₃", "family": "amorphous insulators on silicon, germanium and other cubic channels", "design": {"channel": "SiGe3", "host": "Ti", "guest": "Zr", "share": 0.2, "nitrogen": 0}, "what": "one periodic stack of amorphous Ti₀.₈Zr₀.₂O₂ and SiGe₃(001), with two interfaces", "formula": "Ti32Zr8Ge64O96Si24", "method": "A stack is periodic, with two abrupt interfaces on SiGe₃(001), and has no native oxide, interlayer, hydrogen or fixed charge. The insulator has just enough extra anions to take the electrons of the faces' cut bonds. The channel is an unstrained, ordered cell of eight atoms, and not a random alloy. The insulator was melted and quenched between the faces by the learned potential PET-MAD, with every mass set to 25 u, under restraints that keep the channel whole, its back bonds free of anions, the anions apart and the film unpolarised. Then r²SCAN relaxed it for up to about eight steps at one k-point, with the channel's inner planes held, and lined up the two sides by the potentials at their atoms. The insulator's edges are medians over 6 cells of the glass alone, which PET-MAD quenched and r²SCAN relaxed. They are from PBE0 with 1/ε∞ of exact exchange, in one snapshot of PET-MAD's zero-point and 300 K vibrations. The channel's edges are HSE06's at r²SCAN's lattice, with the valence edge raised as spin–orbit coupling raises r²SCAN's. The code is our DFT code, but for the channel's lattice and spin–orbit shift and the glass's ε∞, which are VASP's.", "check_against_measurements": {"summary": "This method failed its check, against internal photoemission from one group on 12 channels and photoemission from seven groups on silicon. Between channels, a change in the insulator's conduction edge over the channel's valence edge was 0.68 eV off (root mean square), where 0.5 was allowed and predicting no change gives 0.70. A change of insulator was 0.69 eV off for electrons, against 0.64, and 0.87 for holes, against 0.92. Without silica, both were about twice as far off as predicting no change. Against internal photoemission, the conduction edges of insulators other than silica lay 0.5 eV too low on silicon, on average, and 0.5 eV too high on germanium. Barriers for holes were 0.7 eV too high on average, and Al₂O₃'s and HfO₂'s on silicon 0.9 to 2.3 eV too high. Nine of the alloy channels weren't compared, SiGe among them. The channel's gap, which the barrier for electrons subtracts, is unchecked, as are the density, the permittivity and the bonds.", "properties": {}}, "caveats": ["The potential feels no long-range field, and it sets where the ions near the interface end up, and so the interface's dipole. Melting eight pairs again in r²SCAN moved their mean barriers by up to 0.7 eV, and the standard errors leave that out.", "A stack has a gap if r²SCAN gives it over 0.3 eV at its one k-point. The others are averaged in, and the mean is unsound if they are the majority.", "By our own rule, a cell is partly crystallised if its cations' strongest Bragg peak is over half a perfect crystal's. Glassy ones have 0.15 to 0.4 of it, and some lie between.", "The hybrid's gaps of these glasses can miss those of real films by about 2 eV either way. Silica's is 9.9 eV against a measured 8.9 (Afanas'ev and Stesmans, 2000)."], "this_stack": {"electron_barrier_ev": 0.667, "hole_barrier_ev": 3.297, "r2scan_gap_at_one_k_point_ev": 0.826}, "mean_of_all_stacks": {"electron_barrier_ev": 0.874, "hole_barrier_ev": 3.089, "percent_with_a_gap": 90.0}, "partly_crystallised": false, "strongest_bragg_peak_of_the_cations": 0.216, "mean_atom_of_the_channel_faces": {"bonds_to_insulator_anions": 2.125, "bonds_to_insulator_cations": 0.0, "bonds_along_the_face": 0.0, "share_with_under_four_bonds": 0.0}, "largest_force_left_ev_angstrom": 0.169, "quench_ps": 13.8, "structure_from_learned_potential": {"lattice_angstrom": [[11.229, 0.0, 0.0], [0.0, 11.229, 0.0], [0.0, 0.0, 30.432]], "sites_fractional": [["Ge", 0.022, 0.9953, 0.4567], ["Ge", 0.1578, 0.2375, 0.4741], ["Ge", 0.0173, 0.5327, 0.4611], ["Ge", 0.2351, 0.7323, 0.4589], ["Ge", 0.5063, 0.0296, 0.4535], ["Ge", 0.7189, 0.2288, 0.4558], ["Ge", 0.5241, 0.4959, 0.4619], ["Ge", 0.7145, 0.7339, 0.4643], ["Ge", 0.3484, 0.1471, 0.4181], ["Ge", 0.3751, 0.6095, 0.4178], ["Ge", 0.8726, 0.1143, 0.416], ["Ge", 0.8661, 0.632, 0.417], ["Si", 0.1142, 0.3773, 0.4157], ["Si", 0.134, 0.8699, 0.4098], ["Si", 0.6242, 0.3725, 0.4092], ["Si", 0.6208, 0.878, 0.4145], ["Si", 0.2547, 0.0026, 0.3693], ["Si", 0.2479, 0.4926, 0.3708], ["Si", 0.7485, 0.9944, 0.3695], ["Si", 0.7517, 0.5001, 0.3696], ["Ge", 0.9938, 0.2493, 0.3701], ["Ge", 0.9977, 0.7499, 0.3691], ["Ge", 0.493, 0.2461, 0.3687], ["Ge", 0.4958, 0.7469, 0.371], ["Ge", 0.1264, 0.1236, 0.3229], ["Ge", 0.3736, 0.3764, 0.3229], ["Ge", 0.1264, 0.6236, 0.3229], ["Ge", 0.3736, 0.8764, 0.3229], ["Ge", 0.6264, 0.1236, 0.3229], ["Ge", 0.8736, 0.3764, 0.3229], ["Ge", 0.6264, 0.6236, 0.3229], ["Ge", 0.8736, 0.8764, 0.3229], ["Ge", 0.0014, 0.9986, 0.2757], ["Ge", 0.2486, 0.2514, 0.2757], ["Ge", 0.0014, 0.4986, 0.2757], ["Ge", 0.2486, 0.7514, 0.2757], ["Ge", 0.5014, 0.9986, 0.2757], ["Ge", 0.7486, 0.2514, 0.2757], ["Ge", 0.5014, 0.4986, 0.2757], ["Ge", 0.7486, 0.7514, 0.2757], ["Ge", 0.3736, 0.1236, 0.2296], ["Ge", 0.3736, 0.6236, 0.2296], ["Ge", 0.8736, 0.1236, 0.2296], ["Ge", 0.8736, 0.6236, 0.2296], ["Si", 0.1264, 0.3764, 0.2296], ["Si", 0.1264, 0.8764, 0.2296], ["Si", 0.6264, 0.3764, 0.2296], ["Si", 0.6264, 0.8764, 0.2296], ["Si", 0.2486, 0.9986, 0.1845], ["Si", 0.2486, 0.4986, 0.1845], ["Si", 0.7486, 0.9986, 0.1845], ["Si", 0.7486, 0.4986, 0.1845], ["Ge", 0.0014, 0.2514, 0.1845], ["Ge", 0.0014, 0.7514, 0.1845], ["Ge", 0.5014, 0.2514, 0.1845], ["Ge", 0.5014, 0.7514, 0.1845], ["Ge", 0.1264, 0.1236, 0.1384], ["Ge", 0.3736, 0.3764, 0.1384], ["Ge", 0.1264, 0.6236, 0.1384], ["Ge", 0.3736, 0.8764, 0.1384], ["Ge", 0.6264, 0.1236, 0.1384], ["Ge", 0.8736, 0.3764, 0.1384], ["Ge", 0.6264, 0.6236, 0.1384], ["Ge", 0.8736, 0.8764, 0.1384], ["Ge", 0.9969, 0.0022, 0.0922], ["Ge", 0.2492, 0.2565, 0.0881], ["Ge", 0.0083, 0.4988, 0.0874], ["Ge", 0.2507, 0.7489, 0.0893], ["Ge", 0.499, 0.0019, 0.0889], ["Ge", 0.7487, 0.2507, 0.0902], ["Ge", 0.4996, 0.4965, 0.092], ["Ge", 0.7552, 0.7501, 0.0926], ["Ge", 0.3689, 0.1258, 0.04], ["Ge", 0.3629, 0.6027, 0.0443], ["Ge", 0.8696, 0.1219, 0.044], ["Ge", 0.8794, 0.6291, 0.0436], ["Si", 0.1447, 0.3924, 0.0372], ["Si", 0.1225, 0.8833, 0.0474], ["Si", 0.6285, 0.3787, 0.0454], ["Si", 0.6344, 0.8759, 0.0484], ["Si", 0.2213, 0.0123, 0.999], ["Si", 0.2747, 0.4803, 0.9727], ["Si", 0.7618, 0.9793, 0.9992], ["Si", 0.7354, 0.5202, 0.0035], ["Ge", 0.0194, 0.2383, 0.0024], ["Ge", 0.9812, 0.7854, 0.9971], ["Ge", 0.488, 0.2741, 0.995], ["Ge", 0.5298, 0.7159, 0.0123], ["O", 0.4938, 0.4049, 0.5075], ["O", 0.2334, 0.0806, 0.8102], ["Ti", 0.4588, 0.8891, 0.6397], ["Ti", 0.7009, 0.8801, 0.6732], ["O", 0.4662, 0.7239, 0.8769], ["O", 0.0683, 0.0483, 0.7382], ["O", 0.9424, 0.9143, 0.4965], ["O", 0.1727, 0.3168, 0.7738], ["Ti", 0.7435, 0.3044, 0.7492], ["O", 0.2844, 0.6169, 0.9523], ["O", 0.2858, 0.2063, 0.6862], ["O", 0.3574, 0.9935, 0.7387], ["O", 0.764, 0.4768, 0.7499], ["O", 0.9819, 0.588, 0.7241], ["O", 0.4238, 0.1933, 0.5634], ["O", 0.8631, 0.3143, 0.5884], ["O", 0.4634, 0.9527, 0.9018], ["O", 0.217, 0.6402, 0.7217], ["O", 0.1999, 0.8357, 0.782], ["O", 0.0751, 0.8777, 0.586], ["Ti", 0.3908, 0.6409, 0.7127], ["O", 0.5079, 0.2211, 0.9375], ["Ti", 0.3324, 0.2021, 0.6196], ["O", 0.7182, 0.2237, 0.7997], ["Ti", 0.9177, 0.7563, 0.7049], ["O", 0.4818, 0.2541, 0.6532], ["O", 0.0482, 0.2292, 0.8582], ["O", 0.9547, 0.1042, 0.656], ["O", 0.2177, 0.3975, 0.9339], ["O", 0.6212, 0.6124, 0.4795], ["O", 0.9481, 0.5178, 0.6327], ["O", 0.9805, 0.4483, 0.8742], ["Zr", 0.5357, 0.4175, 0.6711], ["Zr", 0.364, 0.3304, 0.8998], ["O", 0.4382, 0.7463, 0.7554], ["O", 0.8094, 0.4515, 0.9659], ["O", 0.7088, 0.0323, 0.6522], ["O", 0.3045, 0.7967, 0.5051], ["O", 0.8466, 0.211, 0.7205], ["O", 0.7521, 0.7229, 0.7107], ["O", 0.5035, 0.9624, 0.5845], ["O", 0.739, 0.7891, 0.5187], ["O", 0.5866, 0.589, 0.8046], ["O", 0.7319, 0.5773, 0.5825], ["Ti", 0.295, 0.2414, 0.8064], ["Ti", 0.3671, 0.3667, 0.545], ["O", 0.1501, 0.0789, 0.4753], ["O", 0.6196, 0.8033, 0.6288], ["Ti", 0.0722, 0.374, 0.8338], ["O", 0.4331, 0.926, 0.8206], ["O", 0.4054, 0.4031, 0.9726], ["Ti", 0.376, 0.624, 0.596], ["O", 0.6557, 0.0264, 0.8605], ["O", 0.7126, 0.4199, 0.6571], ["Ti", 0.7921, 0.7941, 0.8267], ["Zr", 0.4627, 0.1489, 0.7093], ["O", 0.9452, 0.3805, 0.7907], ["Ti", 0.5762, 0.5776, 0.8638], ["O", 0.2993, 0.347, 0.6034], ["O", 0.869, 0.9094, 0.6909], ["Ti", 0.0728, 0.0325, 0.6192], ["O", 0.9413, 0.0526, 0.576], ["Ti", 0.9122, 0.3389, 0.5291], ["O", 0.9342, 0.8297, 0.8529], ["O", 0.2478, 0.3629, 0.8475], ["O", 0.1215, 0.6389, 0.4806], ["O", 0.7335, 0.0154, 0.5555], ["Ti", 0.6889, 0.7284, 0.5757], ["Ti", 0.2042, 0.9842, 0.761], ["O", 0.2162, 0.6281, 0.6235], ["Ti", 0.6942, 0.0625, 0.7979], ["O", 0.0698, 0.5838, 0.8036], ["O", 0.0324, 0.734, 0.6614], ["Ti", 0.4158, 0.8499, 0.5438], ["O", 0.1914, 0.1259, 0.603], ["O", 0.8621, 0.8866, 0.9822], ["Ti", 0.0526, 0.8624, 0.8934], ["Ti", 0.8638, 0.9177, 0.5498], ["O", 0.3348, 0.5331, 0.5517], ["Ti", 0.6361, 0.1246, 0.9113], ["O", 0.7138, 0.5006, 0.8798], ["O", 0.414, 0.0329, 0.6561], ["O", 0.3283, 0.823, 0.5976], ["O", 0.3653, 0.4597, 0.7047], ["O", 0.0244, 0.0153, 0.9059], ["O", 0.4768, 0.9704, 0.5064], ["Ti", 0.2506, 0.3397, 0.7183], ["O", 0.6007, 0.2906, 0.7223], ["O", 0.5072, 0.7215, 0.5589], ["Zr", 0.0953, 0.5542, 0.6659], ["O", 0.478, 0.5265, 0.6227], ["O", 0.6896, 0.7561, 0.8694], ["Ti", 0.8105, 0.4608, 0.6146], ["O", 0.0394, 0.7709, 0.9422], ["O", 0.1618, 0.934, 0.6588], ["O", 0.4008, 0.7348, 0.6666], ["O", 0.5585, 0.8956, 0.7009], ["O", 0.2583, 0.3098, 0.509], ["O", 0.1267, 0.3939, 0.688], ["Zr", 0.7994, 0.1298, 0.6078], ["Ti", 0.9184, 0.0631, 0.7171], ["Zr", 0.3426, 0.7756, 0.9281], ["O", 0.8255, 0.8088, 0.5935], ["O", 0.6076, 0.1358, 0.4833], ["O", 0.8151, 0.6574, 0.7965], ["O", 0.7408, 0.2362, 0.9014], ["O", 0.5559, 0.572, 0.7134], ["O", 0.3873, 0.254, 0.7587], ["Ti", 0.9238, 0.5322, 0.777], ["O", 0.4699, 0.4637, 0.8794], ["Ti", 0.0809, 0.1648, 0.9121], ["O", 0.2681, 0.9225, 0.9618], ["Zr", 0.8335, 0.3923, 0.9055], ["O", 0.6372, 0.6156, 0.9863], ["Ti", 0.1192, 0.6995, 0.765], ["Zr", 0.3263, 0.0255, 0.8687], ["Ti", 0.562, 0.0987, 0.5531], ["O", 0.1242, 0.1167, 0.9821], ["O", 0.6454, 0.8676, 0.7991], ["O", 0.9904, 0.7985, 0.7542], ["O", 0.569, 0.0633, 0.7586], ["Ti", 0.6711, 0.6104, 0.7527], ["O", 0.8255, 0.0133, 0.7706], ["O", 0.0232, 0.2475, 0.507], ["O", 0.4802, 0.7873, 0.9648], ["Ti", 0.4889, 0.8999, 0.7617], ["O", 0.9561, 0.4865, 0.5124], ["O", 0.2443, 0.1529, 0.9074], ["O", 0.9767, 0.2641, 0.9455], ["Ti", 0.5504, 0.8644, 0.8595], ["O", 0.2181, 0.8678, 0.8796], ["O", 0.7771, 0.3055, 0.5009], ["O", 0.4073, 0.1933, 0.8524], ["O", 0.6456, 0.2011, 0.5845], ["Ti", 0.1608, 0.8032, 0.6254], ["O", 0.6923, 0.0438, 0.9588]]}, "structure_after_r2scan": {"lattice_angstrom": [[11.229, 0.0, 0.0], [0.0, 11.229, 0.0], [0.0, 0.0, 30.432]], "sites_fractional": [["Ge", 0.0194, 0.0007, 0.4556], ["Ge", 0.1501, 0.2444, 0.4746], ["Ge", 0.0155, 0.5391, 0.46], ["Ge", 0.2327, 0.7357, 0.458], ["Ge", 0.5022, 0.0331, 0.4514], ["Ge", 0.7159, 0.2342, 0.4546], ["Ge", 0.5205, 0.4997, 0.4595], ["Ge", 0.7083, 0.7355, 0.4634], ["Ge", 0.3461, 0.1519, 0.418], ["Ge", 0.3723, 0.6136, 0.4173], ["Ge", 0.8701, 0.1185, 0.4162], ["Ge", 0.8636, 0.6363, 0.417], ["Si", 0.1114, 0.3816, 0.416], ["Si", 0.133, 0.8749, 0.41], ["Si", 0.622, 0.3754, 0.4082], ["Si", 0.6182, 0.8811, 0.4143], ["Si", 0.2559, 0.0045, 0.3688], ["Si", 0.2477, 0.4935, 0.3704], ["Si", 0.7489, 0.9952, 0.369], ["Si", 0.7523, 0.5014, 0.3689], ["Ge", 0.9943, 0.251, 0.3698], ["Ge", 0.9988, 0.7519, 0.3688], ["Ge", 0.4931, 0.2458, 0.3679], ["Ge", 0.4959, 0.7477, 0.3702], ["Ge", 0.1264, 0.1236, 0.3229], ["Ge", 0.3736, 0.3764, 0.3229], ["Ge", 0.1264, 0.6236, 0.3229], ["Ge", 0.3736, 0.8764, 0.3229], ["Ge", 0.6264, 0.1236, 0.3229], ["Ge", 0.8736, 0.3764, 0.3229], ["Ge", 0.6264, 0.6236, 0.3229], ["Ge", 0.8736, 0.8764, 0.3229], ["Ge", 0.0014, 0.9986, 0.2757], ["Ge", 0.2486, 0.2514, 0.2757], ["Ge", 0.0014, 0.4986, 0.2757], ["Ge", 0.2486, 0.7514, 0.2757], ["Ge", 0.5014, 0.9986, 0.2757], ["Ge", 0.7486, 0.2514, 0.2757], ["Ge", 0.5014, 0.4986, 0.2757], ["Ge", 0.7486, 0.7514, 0.2757], ["Ge", 0.3736, 0.1236, 0.2296], ["Ge", 0.3736, 0.6236, 0.2296], ["Ge", 0.8736, 0.1236, 0.2296], ["Ge", 0.8736, 0.6236, 0.2296], ["Si", 0.1264, 0.3764, 0.2296], ["Si", 0.1264, 0.8764, 0.2296], ["Si", 0.6264, 0.3764, 0.2296], ["Si", 0.6264, 0.8764, 0.2296], ["Si", 0.2486, 0.9986, 0.1845], ["Si", 0.2486, 0.4986, 0.1845], ["Si", 0.7486, 0.9986, 0.1845], ["Si", 0.7486, 0.4986, 0.1845], ["Ge", 0.0014, 0.2514, 0.1845], ["Ge", 0.0014, 0.7514, 0.1845], ["Ge", 0.5014, 0.2514, 0.1845], ["Ge", 0.5014, 0.7514, 0.1845], ["Ge", 0.1264, 0.1236, 0.1384], ["Ge", 0.3736, 0.3764, 0.1384], ["Ge", 0.1264, 0.6236, 0.1384], ["Ge", 0.3736, 0.8764, 0.1384], ["Ge", 0.6264, 0.1236, 0.1384], ["Ge", 0.8736, 0.3764, 0.1384], ["Ge", 0.6264, 0.6236, 0.1384], ["Ge", 0.8736, 0.8764, 0.1384], ["Ge", 0.9955, 0.003, 0.0926], ["Ge", 0.2474, 0.2568, 0.0885], ["Ge", 0.0069, 0.4986, 0.0885], ["Ge", 0.2507, 0.7481, 0.0899], ["Ge", 0.4985, 0.0021, 0.0899], ["Ge", 0.7485, 0.2504, 0.091], ["Ge", 0.4986, 0.4965, 0.0922], ["Ge", 0.7549, 0.751, 0.0935], ["Ge", 0.3672, 0.1242, 0.0406], ["Ge", 0.3644, 0.6048, 0.0437], ["Ge", 0.8673, 0.122, 0.0437], ["Ge", 0.8786, 0.6297, 0.0447], ["Si", 0.1402, 0.3922, 0.0373], ["Si", 0.1212, 0.8822, 0.0485], ["Si", 0.6293, 0.3789, 0.0461], ["Si", 0.6332, 0.8759, 0.0495], ["Si", 0.2163, 0.0133, 0.0004], ["Si", 0.2739, 0.4865, 0.9771], ["Si", 0.7611, 0.9767, 0.0008], ["Si", 0.7341, 0.5225, 0.0049], ["Ge", 0.0173, 0.2382, 0.0033], ["Ge", 0.9801, 0.786, 0.9991], ["Ge", 0.4842, 0.276, 0.9987], ["Ge", 0.5312, 0.717, 0.0138], ["O", 0.4815, 0.4069, 0.5042], ["O", 0.2297, 0.087, 0.8108], ["Ti", 0.4586, 0.9016, 0.6376], ["Ti", 0.7014, 0.8952, 0.6743], ["O", 0.4831, 0.7118, 0.8785], ["O", 0.0753, 0.0625, 0.7348], ["O", 0.9394, 0.9165, 0.495], ["O", 0.1722, 0.322, 0.7742], ["Ti", 0.7523, 0.3193, 0.7522], ["O", 0.2861, 0.6196, 0.9526], ["O", 0.2863, 0.2155, 0.6866], ["O", 0.3567, 0.0055, 0.7385], ["O", 0.7568, 0.4933, 0.7523], ["O", 0.9753, 0.6044, 0.7222], ["O", 0.4229, 0.2041, 0.5631], ["O", 0.857, 0.3258, 0.5868], ["O", 0.4509, 0.9347, 0.9015], ["O", 0.2107, 0.6523, 0.7186], ["O", 0.2001, 0.8462, 0.7821], ["O", 0.0825, 0.8883, 0.5804], ["Ti", 0.3868, 0.6498, 0.7098], ["O", 0.5007, 0.2171, 0.9411], ["Ti", 0.3396, 0.212, 0.6211], ["O", 0.7268, 0.2461, 0.8045], ["Ti", 0.9177, 0.7731, 0.7032], ["O", 0.4863, 0.2651, 0.6577], ["O", 0.0319, 0.2239, 0.8578], ["O", 0.9678, 0.1321, 0.6487], ["O", 0.2117, 0.4045, 0.9375], ["O", 0.6161, 0.6147, 0.4799], ["O", 0.9475, 0.5254, 0.6321], ["O", 0.9756, 0.4479, 0.8724], ["Zr", 0.542, 0.4286, 0.677], ["Zr", 0.3452, 0.3221, 0.9049], ["O", 0.4117, 0.7534, 0.7533], ["O", 0.8118, 0.457, 0.967], ["O", 0.7191, 0.0485, 0.6504], ["O", 0.3052, 0.7948, 0.5053], ["O", 0.8441, 0.205, 0.7255], ["O", 0.7562, 0.7463, 0.7041], ["O", 0.5016, 0.9742, 0.5826], ["O", 0.732, 0.7936, 0.5183], ["O", 0.5759, 0.5716, 0.8074], ["O", 0.7279, 0.5875, 0.5841], ["Ti", 0.2941, 0.2455, 0.8074], ["Ti", 0.3641, 0.3683, 0.5445], ["O", 0.1451, 0.0856, 0.4761], ["O", 0.6204, 0.8233, 0.6289], ["Ti", 0.0616, 0.3665, 0.8323], ["O", 0.4354, 0.9292, 0.8201], ["O", 0.4004, 0.3998, 0.9743], ["Ti", 0.3804, 0.6304, 0.5979], ["O", 0.6227, 0.0522, 0.8622], ["O", 0.7162, 0.4269, 0.659], ["Ti", 0.8134, 0.8265, 0.8232], ["Zr", 0.4652, 0.152, 0.7118], ["O", 0.9397, 0.391, 0.7876], ["Ti", 0.5621, 0.5573, 0.8668], ["O", 0.3033, 0.355, 0.6054], ["O", 0.872, 0.9353, 0.6945], ["Ti", 0.0794, 0.0441, 0.6109], ["O", 0.9357, 0.0576, 0.5726], ["Ti", 0.9032, 0.3498, 0.527], ["O", 0.9557, 0.8179, 0.8517], ["O", 0.2331, 0.3573, 0.8503], ["O", 0.1205, 0.6426, 0.4805], ["O", 0.7263, 0.0244, 0.5518], ["Ti", 0.6865, 0.7389, 0.5759], ["Ti", 0.2067, 0.9942, 0.7601], ["O", 0.2164, 0.6411, 0.6236], ["Ti", 0.6843, 0.0904, 0.8071], ["O", 0.0643, 0.5976, 0.8015], ["O", 0.0281, 0.7484, 0.6583], ["Ti", 0.4117, 0.8574, 0.543], ["O", 0.2017, 0.1333, 0.5986], ["O", 0.861, 0.8848, 0.983], ["Ti", 0.0558, 0.8596, 0.8959], ["Ti", 0.8562, 0.9244, 0.5466], ["O", 0.3414, 0.5372, 0.5547], ["Ti", 0.6315, 0.1326, 0.9161], ["O", 0.7064, 0.5022, 0.8838], ["O", 0.4152, 0.0453, 0.6555], ["O", 0.3245, 0.8423, 0.5969], ["O", 0.3667, 0.4672, 0.7084], ["O", 0.0132, 0.0114, 0.9075], ["O", 0.471, 0.9766, 0.505], ["Ti", 0.2503, 0.3477, 0.7187], ["O", 0.6088, 0.2994, 0.7269], ["O", 0.5053, 0.7307, 0.5622], ["Zr", 0.0935, 0.5675, 0.6656], ["O", 0.4767, 0.5347, 0.6289], ["O", 0.7079, 0.8228, 0.8681], ["Ti", 0.8088, 0.47, 0.6149], ["O", 0.0401, 0.7674, 0.9444], ["O", 0.1517, 0.9495, 0.6546], ["O", 0.4036, 0.7483, 0.6639], ["O", 0.5586, 0.9159, 0.7016], ["O", 0.2429, 0.3164, 0.513], ["O", 0.1279, 0.4083, 0.6889], ["Zr", 0.7939, 0.1416, 0.6028], ["Ti", 0.9387, 0.0865, 0.7045], ["Zr", 0.3415, 0.7806, 0.9307], ["O", 0.8246, 0.8195, 0.592], ["O", 0.602, 0.1415, 0.4817], ["O", 0.8119, 0.6738, 0.7949], ["O", 0.7392, 0.2414, 0.9057], ["O", 0.5556, 0.5912, 0.7167], ["O", 0.3886, 0.2586, 0.7599], ["Ti", 0.9187, 0.5478, 0.7756], ["O", 0.4577, 0.4464, 0.8809], ["Ti", 0.0707, 0.1598, 0.9121], ["O", 0.2619, 0.9235, 0.9628], ["Zr", 0.8342, 0.3948, 0.9077], ["O", 0.635, 0.6155, 0.9864], ["Ti", 0.1176, 0.7129, 0.7641], ["Zr", 0.3254, 0.0243, 0.8673], ["Ti", 0.5596, 0.1059, 0.5492], ["O", 0.1197, 0.1162, 0.9824], ["O", 0.6187, 0.8113, 0.7888], ["O", 0.9899, 0.8124, 0.7541], ["O", 0.5743, 0.0665, 0.7645], ["Ti", 0.6587, 0.6312, 0.7621], ["O", 0.8019, 0.9798, 0.8008], ["O", 0.0087, 0.2533, 0.5042], ["O", 0.4778, 0.7917, 0.9671], ["Ti", 0.4927, 0.8928, 0.7623], ["O", 0.9499, 0.4961, 0.5112], ["O", 0.235, 0.1506, 0.9073], ["O", 0.9742, 0.264, 0.9458], ["Ti", 0.5482, 0.8559, 0.8597], ["O", 0.2173, 0.869, 0.8802], ["O", 0.766, 0.3167, 0.5], ["O", 0.4, 0.1933, 0.8539], ["O", 0.6419, 0.2113, 0.5806], ["Ti", 0.1587, 0.8153, 0.6224], ["O", 0.6893, 0.0397, 0.9601]]}, "definitions": "The barrier for holes is the channel's valence edge less the insulator's, and that for electrons is the insulator's conduction edge less the channel's. By our own rule, the glass's valence edge passes over one filled level for every 20 anions, which in oxides usually puts it 0.2 to 0.7 eV under the highest, and with nitrogen can put it further. Its conduction edge passes over up to as many empty levels that are spread over fewer than ten atoms.", "run_times": ["r²SCAN and HSE06 on the channel's crystal in our DFT code (8 atoms): 227 s on 16 vCPUs (AMD EPYC).", "melt, quench and vibrations of the glass with PET-MAD, 6 runs (105 atoms): 916 to 2,461 s each on 4 vCPUs (AMD EPYC, Intel Xeon).", "r²SCAN relaxation of the glass in our DFT code, 6 runs (105 atoms): 199 to 940 s each on 16 vCPUs (AMD EPYC, Intel Xeon).", "levels of the glass in our DFT code, once with HSE06 and twice with dielectric-dependent PBE0, 6 runs (105 atoms): 274 to 733 s each on 16 vCPUs (AMD EPYC, Intel Xeon).", "melt and quench of the insulator on the channel with PET-MAD, 10 runs (224 atoms): 1,045 to 4,092 s each on 16 vCPUs (AMD EPYC).", "r²SCAN relaxation of the stack in our DFT code, 10 runs (224 atoms): 155 to 643 s each on 16 vCPUs (AMD EPYC, Intel Xeon)."]}